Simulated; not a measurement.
{"formula": "K3Ho(PO4)2", "space_group": "P2_1/m", "property": "Bader charges", "method": {"name": "r²SCAN, with Bader's analysis of the density", "program": "our DFT code", "known_error": "In our tests on ten compounds of lanthanides with 4f in the core, our DFT code's charge on the lanthanide was 0.03 to 0.08 e higher than VASP's, and no other element's differed by more."}, "notes": ["A Bader charge is not an oxidation state: in a salt it's usually smaller, and in an alloy it also counts how the atoms share the space.", "Our own script averages the atoms' charges, and gives any maximum of the density on a bond between two like atoms of a non-metal or metalloid to those atoms.", "The remaining notes are on the crystal's structure and ground state.", "Ho is calculated as trivalent, with its 4f electrons held in the core, so their moment and levels are left out. Its PAW file is pslibrary's, regenerated with an added f projector that was set by agreement with VASP.", "The gap in r²SCAN is usually too narrow, but the 4f levels that are left out, above all Pr's and Tb's, can really lie inside a wide gap, and make the real one narrower still."], "values": {"mean_charges_e": {"K": 0.86, "Ho": 2.31, "P": 3.86, "O": -1.58}, "mean_basin_volumes_Å3": {"K": 17.8, "Ho": 12.9, "P": 2.7, "O": 15.1}}, "structure": {"cell": {"a": 7.363, "b": 5.608, "c": 9.327, "beta": 90.79}, "sites": [["K", "2e", 0.0041, 0.25, 0.1909], ["K", "2e", 0.2975, 0.25, 0.9192], ["K", "2e", 0.8652, 0.25, 0.5884], ["Ho", "2e", 0.5066, 0.25, 0.2888], ["P", "2e", 0.316, 0.25, 0.5729], ["P", "2e", 0.728, 0.25, 0.9096], ["O", "2e", 0.2171, 0.25, 0.4253], ["O", "2e", 0.5193, 0.25, 0.5391], ["O", "2e", 0.6697, 0.25, 0.0682], ["O", "2e", 0.9344, 0.25, 0.8971], ["O", "4f", 0.2646, 0.0257, 0.66], ["O", "4f", 0.3505, 0.5256, 0.166]], "relaxed_in": "r²SCAN", "starting_structure": "a calculated one from the Materials Project"}, "ground_state": {"method": "r²SCAN", "program": "our DFT code", "energy_above_hull_meV_per_atom": 0, "magnetic_order_without_4f_moments": "none"}, "run_times": {"this_property": ["Our DFT code, r²SCAN single point with Bader charges (28 atoms, 100 k-points): 25 s on 16 vCPUs (AMD EPYC)."]}}